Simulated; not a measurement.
{"formula": "Ba3Au4As4", "space_group": "C2/m", "property": "electric field gradients and quadrupole couplings", "method": {"name": "r²SCAN+rVV10", "program": "dft", "known_error": "These runs use's own PAW data, which differ from the ground state's."}, "notes": ["The gradients are for atoms at rest. Vzz is the tensor's principal value of largest size. A coupling is the size of eQVzz/h, for the isotope's tabulated quadrupole moment Q (Stone, IAEA, INDC(NDS)-0833, 2021). A site's number counts its element's sites in the structure's order.", "Spin–orbit coupling is left out, which can move the gradients at and beside Au. In our tests it moved some heavy elements' by next to nothing, and Bi's in Bi₂Se₃ by over half."], "caution": "Some of these results are doubtful; see the notes after them.", "structure": {"cell": {"a": 26.536, "b": 4.535, "c": 4.696, "beta": 99.86}, "sites": [["Ba", "2a", 0, 0, 0], ["Ba", "4i", 0.3502, 0, 0.8488], ["Au", "4i", 0.0976, 0, 0.5924], ["Au", "4i", 0.2562, 0, 0.3073], ["As", "4i", 0.1955, 0, 0.7437], ["As", "4i", 0.4507, 0, 0.4448]], "relaxed_in": "r²SCAN+rVV10", "starting_structure": "a calculated one from the Alexandria database"}, "values": {"sites": {"Ba1": {"Vzz_1e21_V_per_m2": -3.08, "asymmetry": 0.07, "isotope": "137Ba", "quadrupole_coupling_size_MHz": 17.6, "highest_NQR_line_MHz": 8.8}, "Ba2": {"Vzz_1e21_V_per_m2": 2.75, "asymmetry": 0.92, "isotope": "137Ba", "quadrupole_coupling_size_MHz": 15.7, "highest_NQR_line_MHz": 8.9}, "Au1": {"Vzz_1e21_V_per_m2": 36.4, "asymmetry": 0.15, "Vzz_axis": "along c", "isotope": "197Au", "quadrupole_coupling_size_MHz": 481, "highest_NQR_line_MHz": 241}, "Au2": {"Vzz_1e21_V_per_m2": 11.9, "asymmetry": 0.72, "Vzz_axis": "towards a neighbouring As", "isotope": "197Au", "quadrupole_coupling_size_MHz": 157, "highest_NQR_line_MHz": 84.9}, "As1": {"Vzz_1e21_V_per_m2": -8.37, "asymmetry": 0.98, "isotope": "75As", "quadrupole_coupling_size_MHz": 62.9, "highest_NQR_line_MHz": 36.2}, "As2": {"Vzz_1e21_V_per_m2": -25.2, "asymmetry": 0.83, "isotope": "75As", "quadrupole_coupling_size_MHz": 189, "highest_NQR_line_MHz": 105}}}, "ground_state": {"method": "r²SCAN+rVV10", "program": "dft", "energy_above_hull_meV_per_atom": 57, "magnetic_order": "none"}, "notes_on_the_results": {"notes": ["By Löwdin's projections in the DFT code, Au1's d orbitals hold 9.64 electrons, and dxy + dx²−y² − (dxz + dyz)/2 − dz² is −0.05, with z along the axis of Vzz; Au2's d orbitals hold 9.67 electrons, and dxy + dx²−y² − (dxz + dyz)/2 − dz² is −0.04, with z along the axis of Vzz. These counts move charge from anions to cations, so they compare only between sites with like neighbours, and to about 0.03 electron. A positive imbalance makes Vzz more positive, but uneven p orbitals, which aren't counted, often outweigh it.", "The gradient at Au1 and Au2 is less sure than the known error says. Those of linear gold(I) were 11 to 38% too small, and those of square-planar gold(III) up to 1.9 mm/s off, most of all where the measured one is near zero.", "At Ba1, Ba2, As1 and As2, a coarser mesh of k-points may change the gradient by up to a quarter, or by 0.04 × 10²¹ V/m² where it is small.", "Where the asymmetry is near 1, Vzz's sign and axis say little."]}, "run_times": {"this_property": ["r²SCAN+rVV10 single point with electric field gradients (11 atoms, 675 k-points): 2.3 min on 4 vCPUs (Intel Xeon).", "r²SCAN+rVV10 single point with electric field gradients on a coarser k-mesh as a check (11 atoms, 324 k-points): 42 s on 4 vCPUs (Intel Xeon).", "r²SCAN+rVV10 single point (11 atoms, 324 k-points): 28 s on 16 vCPUs (Intel Xeon).", "Together these used 20 vCPU-minutes."]}}